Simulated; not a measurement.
{"formula": "AgBi2SbS5", "space_group": "Cmc2_1", "property": "orbital make-up of the electronic states", "method": {"name": "r²SCAN+rVV10, with Löwdin's projections of the states", "program": "our DFT code", "known_error": "In our tests on 61 crystals, our DFT code and VASP agreed within 0.05 eV on a centre and 1 point on a share nine times in ten, but another choice of orbitals often changes a share by 10 to 60% of itself, and typically moves a centre by 0.1 eV, or by 0.3 for an early metal's d and 0.7 for a metal's p."}, "notes": ["Our DFT code projects the states on free atoms' orbitals, made orthogonal by Löwdin's method, and our own script averages over energy, so counts and shares are approximate.", "A shell's centre is the mean energy of the middle 80% of its filled states, over all its element's atoms, and its marks are the means around their 10% and 90% points. Its count includes its share of the bonds, so a formally empty shell has one too.", "Energies are from the valence-band top, and states are counted down to −12 eV, or −17 for Bi 6s, Bi 6p, Sb 5s, Sb 5p and S 3p. A shell may have gaps between its marks, so its centre is a mean and needn't be a level. Weight in a distant band can pull a mark far out, and the centre too.", "The shares of the highest filled and the lowest empty state are means over any states that are degenerate with them. Those within 0.3 eV can differ, since a flatter band nearby can outweigh that state.", "The rest of the states lies in shells that aren't named, such as most elements' outer s, or in no orbital, as between the atoms. Most metals' empty p shells aren't projected on, so their neighbours' counts and shares take in part of that weight.", "These states are calculated without spin–orbit coupling, which would split Bi 6p and Sb 5p, and could mix or swap the make-up of the band edges.", "The remaining notes are on the crystal's structure and ground state.", "The ground state's two gaps alone don't show whether spin–orbit coupling has inverted the bands.", "r²SCAN+rVV10 puts Cu's and Ag's filled d levels too high, so such a compound's gap is typically 0.6 to 1.1 eV too narrow, and can close.", "With spin–orbit coupling a gap in r²SCAN+rVV10 is usually too narrow, unless the bands are inverted, so it needn't be nearer the real one than the gap without."], "values": {"filled_shells": {"Ag 4d": {"electrons_per_atom": 9.8, "centre_eV": -3.39, "lower_mark_eV": -4.6, "upper_mark_eV": -1.5}, "Bi 6s": {"electrons_per_atom": 1.9, "centre_eV": -10.67, "lower_mark_eV": -14.3, "upper_mark_eV": -4.4}, "Bi 6p": {"electrons_per_atom": 2.2, "centre_eV": null, "lower_mark_eV": null, "upper_mark_eV": -1.9}, "Sb 5s": {"electrons_per_atom": 1.9, "centre_eV": -8.52, "lower_mark_eV": -14.0, "upper_mark_eV": -1.2}, "Sb 5p": {"electrons_per_atom": 2.4, "centre_eV": null, "lower_mark_eV": null, "upper_mark_eV": -1.6}, "S 3p": {"electrons_per_atom": 4.7, "centre_eV": -2.98, "lower_mark_eV": -5.8, "upper_mark_eV": -0.9}}, "shares_within_0.3_eV_of_the_valence_band_top_percent": {"S 3p": 71, "Ag 4d": 13, "Sb 5s": 8, "Sb 5p": 3, "Bi 6p": 2, "the rest": 3}, "shares_within_0.3_eV_of_the_conduction_band_bottom_percent": {"Bi 6p": 37, "Sb 5p": 26, "S 3p": 15, "Sb 5s": 1, "Bi 6s": 1, "Ag 4d": 1, "the rest": 20}, "shares_of_the_highest_filled_state_percent": {"S 3p": 73, "Sb 5s": 12, "Ag 4d": 9, "Sb 5p": 2, "Bi 6p": 1, "the rest": 3}, "shares_of_the_lowest_empty_state_percent": {"Sb 5p": 36, "Bi 6p": 32, "S 3p": 6, "Bi 6s": 1, "Ag 4d": 1, "Sb 5s": 1, "the rest": 24}}, "structure": {"cell": {"a": 3.932, "b": 16.979, "c": 13.189}, "sites": [["Ag", "4a", 0, 0.0642, 0], ["Bi", "4a", 0, 0.3752, 0.1962], ["Bi", "4a", 0, 0.4153, 0.7916], ["Sb", "4a", 0, 0.2661, 0.4439], ["S", "4a", 0, 0.0107, 0.1734], ["S", "4a", 0, 0.1205, 0.4424], ["S", "4a", 0, 0.2171, 0.7664], ["S", "4a", 0, 0.2208, 0.0675], ["S", "4a", 0, 0.4478, 0.3785]], "relaxed_in": "r²SCAN+rVV10", "starting_structure": "a calculated one from the Alexandria database"}, "ground_state": {"method": "r²SCAN+rVV10", "program": "our DFT code", "energy_above_hull_meV_per_atom": 51, "magnetic_order": "none"}, "notes_on_the_results": {"notes": ["Part of Bi 6p lies far down, among the s bands, which pull its lower mark down to −12.4 eV, and can pull its centre too, which comes out at −4.64 eV, so neither is given as a value.", "Part of Sb 5p lies far down, among the s bands, which pull its lower mark down to −12.9 eV, and can pull its centre too, which comes out at −4.96 eV, so neither is given as a value."]}, "run_times": {"this_property": ["Our DFT code, r²SCAN+rVV10 single point with density of states (18 atoms, 192 k-points, 1,125-point k-mesh for the density of states): 2.7 min on 16 vCPUs (AMD EPYC)."]}}